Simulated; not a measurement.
{"formula": "Y4Zr3O12", "space_group": "P-1", "property": "refractive index and optical absorption", "method": {"name": "r²SCAN by independent particles, moved to HSE06's gap, without excitons, local fields, phonons or spin–orbit coupling", "program": "dft", "known_error": "In our tests on 54 crystals with direct gaps over 1.2 eV, it missed the refractive index measured below the gap by 3% on average, while Abbe numbers were about a quarter too high, and absorption near the edge was often only half the measured."}, "notes": ["Coordinates of k are in the reciprocal axes of the conventional cell.", "The remaining notes are on the crystal's structure and ground state.", "The gap in r²SCAN is typically 20 to 30% too narrow, by our tests."], "caution": "The crystal's structure or ground state is in some doubt; see the notes after the results.", "values": {"refractive_index_at_long_wavelengths": 1.99, "electronic_permittivity": 3.96, "refractive_index_at_589_nm": 2.02, "refractive_index_at_589_nm_by_polarisation": {"at 51° from b": 2.0, "at 37° from a": 2.03, "at 39° from b": 2.04}, "birefringence_at_long_wavelengths": 0.037, "birefringence_at_589_nm": 0.039, "abbe_number": 44, "onset_of_direct_absorption_at_1_per_μm_eV": 5.93, "onset_above_band_gap_eV": 0.07, "onset_of_direct_absorption_at_10_per_μm_eV": 6.34, "direct_absorption_at_589_nm_per_μm": 0, "efficiency_of_an_ideal_solar_cell_0.5_μm_thick_by_direct_absorption_percent": 0.0}, "structure": {"cell": {"a": 6.362, "b": 6.443, "c": 12.768, "alpha": 99.29, "beta": 99.25, "gamma": 99.33}, "sites": [["Y", "2i", 0.1129, 0.134, 0.4015], ["Y", "2i", 0.1914, 0.3898, 0.6819], ["Y", "2i", 0.2034, 0.3897, 0.1813], ["Y", "2i", 0.3584, 0.6948, 0.9479], ["Zr", "2i", 0.1079, 0.1434, 0.9056], ["Zr", "2i", 0.3528, 0.6733, 0.4471], ["Zr", "2i", 0.4913, 0.9933, 0.7469], ["O", "2i", 0.0648, 0.8321, 0.9621], ["O", "2i", 0.0717, 0.4146, 0.8423], ["O", "2i", 0.0899, 0.8187, 0.4614], ["O", "2i", 0.0931, 0.4333, 0.3423], ["O", "2i", 0.1804, 0.0562, 0.7158], ["O", "2i", 0.1839, 0.0353, 0.2048], ["O", "2i", 0.3144, 0.4046, 0.029], ["O", "2i", 0.3275, 0.4231, 0.5336], ["O", "2i", 0.4224, 0.0758, 0.9056], ["O", "2i", 0.426, 0.6966, 0.2934], ["O", "2i", 0.4278, 0.6833, 0.7787], ["O", "2i", 0.4717, 0.1112, 0.4107]], "relaxed_in": "r²SCAN", "starting_structure": "a calculated one from the Materials Project"}, "ground_state": {"method": "r²SCAN", "program": "dft", "energy_above_hull_meV_per_atom": 7, "magnetic_order": "none"}, "notes_on_the_results": {"notes": ["Every transition is moved up by 1.12 eV, which makes the least direct gap 5.88 eV, as in HSE06. That is also its band gap, to within 0.02 eV.", "The transition across r²SCAN's least direct gap, at the zone-boundary point k = (0.5, 0, −0.5), is weak: its Kane energy 2|p|²/m is 0.08 eV, as a mean over polarisations. The first transition at that point whose mean Kane energy is 1 eV or more lies 1.35 eV higher.", "Some polarisation reaches 1 per μm at 5.92 eV, and at 6.03 eV all of them do, a spread of 0.11 eV. The first polarisation lies at 34° from b and the last at 45° from a, 70° apart.", "Up to 13 eV, the mean ε₂, smoothed, has a peak of 6.3 at 10.4 eV.", "The onsets share the error of HSE06's gap. In our tests on crystals other than halides to which it gave 4 to 6 eV, HSE06 missed 14 measured band gaps by 0.4 eV on average, nearly always too narrow, and 28 edges of absorption by as much, either way.", "The remaining notes are on the crystal's structure and ground state.", "The crystal lies 7 meV per atom above another structure of this formula, one from the Materials Project in space group P-1 too but with its atoms arranged differently."]}, "run_times": {"this_property": ["HSE06 single point with band energies (38 atoms, 12 k-points, bands at 8 k-points): 67 s on 16 vCPUs (AMD EPYC).", "r²SCAN single point with independent-particle optics, 2 runs (38 atoms, 40 k-points): 34 s (1 k-point for the optics, 140 empty bands) and 17 min (179 empty bands) on 16 vCPUs (AMD EPYC).", "Together these used 5.0 vCPU-hours."]}}